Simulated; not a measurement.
{"formula": "Pu2OBr8", "space_group": "Immm", "property": "refractive index and optical absorption", "method": {"name": "r²SCAN+rVV10 by independent particles, moved to HSE06's gap, without excitons, local fields, phonons or spin–orbit coupling", "program": "dft", "known_error": "We have no test on magnets, and in our tests on 54 other crystals with direct gaps over 1.2 eV, it missed the refractive index measured below the gap by 3% on average."}, "notes": ["Spin–orbit coupling, which is left out, splits a partly filled f shell, and may change the gap and this spectrum markedly.", "The onsets share the error of HSE06's gap. We have no test on such magnets, and in our tests on four magnetic dioxides of actinides HSE06 missed the measured gap by 0.3 eV on average.", "The remaining notes are on the crystal's structure and ground state.", "A partly filled 5f shell has several states in r²SCAN, and a calculation can end in one that is up to 0.1 eV per atom above the lowest, with another gap and another ranking of the magnetic orders.", "r²SCAN puts the filled 5f levels of plutonium too high and the empty ones too low, so the real gap may be much wider than r²SCAN's, as it was by 1.5 to 2 eV in our tests of three dioxides.", "r²SCAN+rVV10 can choose the wrong magnetic order, or give one to a crystal that really has none."], "caution": "Some of these results are doubtful; see the notes after them.", "structure": {"cell": {"a": 5.621, "b": 10.431, "c": 13.416}, "sites": [["Pu", "4i", 0, 0, 0.1509], ["O", "2a", 0, 0, 0], ["Br", "4i", 0, 0, 0.3481], ["Br", "4j", 0.5, 0, 0.1408], ["Br", "8l", 0, 0.2517, 0.1463]], "relaxed_in": "r²SCAN+rVV10", "starting_structure": "a calculated one from the Alexandria database"}, "values": {"refractive_index_at_long_wavelengths": 2.3, "electronic_permittivity": 5.31, "refractive_index_at_589_nm": 2.08, "refractive_index_at_589_nm_by_polarisation": {"along a": 1.87, "along b": 2.33, "along c": 2.03}, "birefringence_at_long_wavelengths": 0.471, "birefringence_at_589_nm": 0.448, "abbe_number": null, "onset_of_direct_absorption_at_1_per_μm_eV": 1.22, "onset_above_band_gap_eV": 0.08, "onset_of_direct_absorption_at_10_per_μm_eV": 1.66, "direct_absorption_at_589_nm_per_μm": 16, "efficiency_of_an_ideal_solar_cell_0.5_μm_thick_by_direct_absorption_percent": 30.7}, "ground_state": {"method": "r²SCAN+rVV10", "program": "dft", "energy_above_hull_meV_per_atom": 201, "magnetic_order": "antiferromagnetic"}, "notes_on_the_results": {"notes": ["Every transition is moved up by 0.56 eV, which makes the least direct gap 1.15 eV, as in HSE06. That is also its band gap, to within 0.02 eV.", "The transition across r²SCAN+rVV10's least direct gap is forbidden or nearly so: its Kane energy 2|p|²/m is under 0.01 eV. No transition at that point up to 3.0 eV higher has a mean Kane energy of 1 eV.", "Some polarisation reaches 1 per μm at 1.16 eV, and at 1.31 eV all of them do, a spread of 0.15 eV. By axis, it is first reached at 1.20 eV along a, 1.16 eV along b and 1.27 eV along c.", "Up to 8 eV, the mean ε₂, smoothed by 0.1 eV, has peaks of 3.5 at 1.8 eV, 4.0 at 3.9 eV, 3.6 at 5.7 eV and 2.6 at 7.0 eV.", "Light of 589 nm lies above the direct gap, so the index there is the real part of a complex one, which we haven't tested and which can change fast with the wavelength. The mean index doesn't rise from 656 nm to 486, where it is 2.18 and 2.11, so it has no Abbe number.", "Sunlight (AM1.5G) offers 43.1 mA/cm² above the band gap of 1.14 eV, of which a film 500 nm thick on a mirror, with no reflection at its front, absorbs 39.7. With only the radiative loss of a perfect absorber with that gap, a film's efficiency would be 30.7%.", "In a magnet one shift for all transitions is crude, and those within an ion's own shell, which colour many such crystals, are missing. Its magnetic order, with its orbitals, has less symmetry than the given structure, and so adds to any difference between polarisations. Domains, or warmth, would average that part out. Local fields would lower the index and the absorption most for light polarised perpendicular to its chains. With Pu, spin–orbit coupling could lower the edge by anything from almost nothing to about 1.2 eV, and no value from this spectrum is corrected for that. If p, d or f levels of Pu form a band edge, spin–orbit coupling mixes them, which can brighten a weak or forbidden transition, though not one that parity forbids, and can shrink the spread between polarisations. r²SCAN+rVV10 misplaces the f levels of Pu, so the transitions from or to them are unreliable.", "The order of its spins splits polarisations that the given structure makes alike, so the spread of the onsets is unsure, and the birefringence may owe something to that order.", "The remaining notes are on the crystal's structure and ground state.", "The crystal's relaxation moved far from the starting structure.", "The ground state's moments on plutonium are the spins alone, without the orbital moments that spin–orbit coupling brings. The real moments on plutonium, and their order, may be quite different, or they may vanish.", "In its magnetic order, a distortion strains the crystal by up to 0.4% and shifts atoms by up to 0.05 Å, which is averaged out in the structure that is given."]}, "run_times": {"this_property": ["HSE06 single point with band energies (22 atoms, 15 k-points, bands at 10 k-points, spin-polarised): 28 min on 32 vCPUs (Intel Xeon).", "PBEsol+U single point, 4 runs (22 atoms, 5 k-points, spin-polarised): 64 to 78 s each on 4 vCPUs (Intel Xeon), summing to 4.8 min.", "PBEsol+U search for the lowest filling of the orbitals (22 atoms, 5 k-points, spin-polarised, light settings): 6.2 min on 4 vCPUs (Intel Xeon).", "HSE06 single point (22 atoms, 15 k-points, spin-polarised): 22 min on 32 vCPUs (Intel Xeon).", "r²SCAN+rVV10 single point with independent-particle optics, 2 runs (22 atoms, 80 k-points, spin-polarised): 3.2 min (1 k-point for the optics, 85 empty bands) and 45 min (181 empty bands, k·p interpolation between the k-points) on 16 vCPUs (AMD EPYC).", "Together these used 40 vCPU-hours."]}}